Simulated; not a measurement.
{"formula": "LaCoRuP2", "space_group": "I-4m2", "property": "electric field gradients and quadrupole couplings", "method": {"name": "r²SCAN", "program": "dft", "known_error": "In our tests on 74 crystals, 83 quadrupole couplings of various elements lay typically 10% from the measured ones, and within 25% four times in five, though small ones can be far off."}, "notes": ["The gradients are for atoms at rest. Vzz is the tensor's principal value of largest size. A coupling is the size of eQVzz/h, for the isotope's tabulated quadrupole moment Q (Stone, IAEA, INDC(NDS)-0833, 2021).", "The remaining notes are on the crystal's structure and ground state.", "r²SCAN puts the magnetic metals Cr, Fe and Co too low in energy beside many of their compounds, so one that has been made can seem unstable, most of all where that element is among its competing phases."], "caution": "Some of these results are doubtful; see the notes after them.", "structure": {"cell": {"a": 3.832, "c": 11.528}, "sites": [["La", "2a", 0, 0, 0], ["Co", "2c", 0, 0.5, 0.25], ["Ru", "2d", 0, 0.5, 0.75], ["P", "4e", 0, 0, 0.3546]], "relaxed_in": "r²SCAN", "starting_structure": "a calculated one from the Alexandria database"}, "values": {"sites": {"La": {"Vzz_1e21_V_per_m2": -3.96, "asymmetry": 0.0, "isotope": "139La", "quadrupole_coupling_size_MHz": 19.7, "highest_NQR_line_MHz": 4.22}, "Co": {"Vzz_1e21_V_per_m2": -1.08, "asymmetry": 0.0, "Vzz_axis": "along c", "isotope": "59Co", "quadrupole_coupling_size_MHz": 11.0, "highest_NQR_line_MHz": 2.35}, "Ru": {"Vzz_1e21_V_per_m2": 0.91, "asymmetry": 0.0, "isotope": "101Ru", "quadrupole_coupling_size_MHz": 10.1, "highest_NQR_line_MHz": 3.03}, "P": {"Vzz_1e21_V_per_m2": 0.88, "asymmetry": 0.29}}}, "ground_state": {"method": "r²SCAN", "program": "dft", "energy_above_hull_meV_per_atom": 20, "magnetic_order": "none"}, "notes_on_the_results": {"notes": ["By Löwdin's projections, Co's d orbitals hold 7.99 electrons, and dxy + dx²−y² − (dxz + dyz)/2 − dz² is −0.16, with z along the axis of Vzz. These counts move charge from anions to cations, so they compare only between sites with like neighbours, and to about 0.03 electron. A positive imbalance makes Vzz more positive, but uneven p orbitals, which aren't counted, often outweigh it.", "At La, Ru and P, a coarser mesh of k-points may change the gradient by up to a quarter, or by 0.04 × 10²¹ V/m² where it is small."]}, "run_times": {"this_property": ["r²SCAN single point with electric field gradients, 2 runs (5 atoms): 14 s (2,304 k-points) and 22 s (4,500 k-points) on 4 vCPUs (AMD EPYC).", "r²SCAN single point (5 atoms, 972 k-points): 10 s on 4 vCPUs (AMD EPYC).", "Together these used 3.1 vCPU-minutes."]}}